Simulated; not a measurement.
{"formula": "(C2H6OS)(CHBr3)", "space_group": "Cc", "property": "refractive index and optical absorption", "method": {"name": "r²SCAN+rVV10 by independent particles, moved to HSE06's gap, without excitons, local fields, phonons or spin–orbit coupling", "program": "dft", "known_error": "In our tests on three crystals of molecules or rare-gas atoms the refractive index was 6 to 9% too high, partly because their relaxed cells are denser than the measured ones."}, "notes": ["Local fields, which are strong in a molecule or a molecular ion, would lower the index most along its bonds, and can halve the birefringence, though they hardly changed a carbonate's.", "The onsets rest on HSE06's gap, which is too narrow in such crystals, and leave out excitons, which lower a real edge and so take back much of that error, or reverse it. In our two tests, that gap lay 0.3 and 0.4 eV above the measured edge of absorption.", "Coordinates of k are in the reciprocal axes of the conventional cell.", "The remaining notes are on the crystal's structure and ground state.", "In a crystal of molecules, the gap in r²SCAN+rVV10 was typically 35 to 45% narrower than by G₀W₀ in our tests."], "values": {"refractive_index_at_long_wavelengths": 1.74, "electronic_permittivity": 3.03, "refractive_index_at_589_nm": 1.77, "refractive_index_at_589_nm_by_polarisation": {"at 34° from c": 1.68, "along b": 1.8, "at 30° from a": 1.82}, "birefringence_at_long_wavelengths": 0.123, "birefringence_at_589_nm": 0.139, "abbe_number": 34, "onset_of_direct_absorption_at_1_per_μm_eV": 4.57, "onset_above_band_gap_eV": 0.09, "onset_of_direct_absorption_at_10_per_μm_eV": 4.63, "direct_absorption_at_589_nm_per_μm": 0, "efficiency_of_an_ideal_solar_cell_0.5_μm_thick_by_direct_absorption_percent": 0.0}, "structure": {"cell": {"a": 7.989, "b": 9.495, "c": 11.307, "beta": 94.44}, "sites": [["C", "4a", 0, 0.0252, 0], ["C", "4a", 0.0113, 0.3519, 0.7683], ["C", "4a", 0.374, 0.1077, 0.7364], ["H", "4a", 0.0359, 0.3653, 0.6754], ["H", "4a", 0.1068, 0.2865, 0.8147], ["H", "4a", 0.2499, 0.0609, 0.7411], ["H", "4a", 0.3728, 0.2184, 0.7612], ["H", "4a", 0.3876, 0.1944, 0.2761], ["H", "4a", 0.4127, 0.438, 0.428], ["H", "4a", 0.4174, 0.0956, 0.6479], ["O", "4a", 0.1891, 0.4178, 0.3251], ["S", "4a", 0.018, 0.4804, 0.3416], ["Br", "4a", 0.1085, 0.1423, 0.4436], ["Br", "4a", 0.1588, 0.1751, 0.0423], ["Br", "4a", 0.3676, 0.4819, 0.1321]], "relaxed_in": "r²SCAN+rVV10", "starting_structure": "a measured one from the Crystallography Open Database"}, "ground_state": {"method": "r²SCAN+rVV10", "program": "dft", "energy_above_hull_meV_per_atom": 209, "magnetic_order": "none"}, "notes_on_the_results": {"notes": ["Every transition is moved up by 1.15 eV, which makes the least direct gap 4.57 eV, as in HSE06. The band gap in HSE06 is 4.48 eV, and without phonons nothing is absorbed between the two.", "The transition across r²SCAN+rVV10's least direct gap, at the zone-boundary point k = (0, 1, 0), is weak: its Kane energy 2|p|²/m is 0.31 eV, as a mean over polarisations. The first transition at that point whose mean Kane energy is 1 eV or more lies 2.60 eV higher. But absorption is strong just above that gap, so the transition across the least direct gap doesn't describe the edge.", "Some polarisation reaches 1 per μm at 4.57 eV, and at 4.70 eV all of them do, a spread of 0.12 eV. The first polarisation lies at 32° from c and the last at 43° from a, 84° apart.", "Up to 12 eV, the mean ε₂, smoothed by 0.1 eV, has 6 peaks, of which the lowest in energy and the most prominent are 1.1 at 4.8 eV, 2.9 at 8.6 eV, 4.1 at 10.0 eV and 4.6 at 11.4 eV.", "The remaining notes are on the crystal's structure and ground state.", "Its volume ends 8% smaller and its cell's c ends 6% shorter than in the measured structure from which it began. The calculation leaves out thermal and zero-point expansion."]}, "run_times": {"this_property": ["HSE06 single point with band energies (30 atoms, 16 k-points, bands at 4 k-points): 24 s on 16 vCPUs (AMD EPYC).", "r²SCAN+rVV10 single point with independent-particle optics (30 atoms, 45 k-points, 143 bands, k·p interpolation between the k-points): 31 s on 16 vCPUs (AMD EPYC).", "r²SCAN+rVV10 single point with independent-particle optics (30 atoms, 45 k-points, 1 k-point for the optics, 48 empty bands): 23 s on 16 vCPUs (AMD EPYC).", "Together these used 21 vCPU-minutes."]}}